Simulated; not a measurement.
{"material": "amorphous Si₅₉Zn₂₆B₁₅ oxide", "family": "silicate glasses and oxynitrides", "design": {"base": "Si", "second": "B", "second_percent": 15, "third": "Zn", "third_percent": 26, "fourth": null, "fourth_percent": 0, "nitrogen": 0}, "nominal_atomic_percent": {"B": 5.63, "O": 62.48, "Si": 22.14, "Zn": 9.76}, "method": "One cell of this glass, which learned potentials quenched from the melt and DFT then relaxed. One cell's values scatter about the glass's. Springs kept the hot anions from pairing. So fast a quench leaves more disorder than a real glass has, and the composition may really crystallise or unmix. VASP then calculated the cells in r²SCAN+rVV10 at one k-point, without spin. A cell counts as relaxed if no force is over 0.15 eV/Å. A learned potential proposes how the ions follow a strain or a field, and directions in which it slides are pinned. That can leave one cell's modulus a fifth too high. The moduli are Voigt's averages, an upper bound. Neighbours are counted within 1.32 times the cation's usual distance to its three nearest anions, and their means are over the cations. The mean bond length averages each kind of bond's median. The formation energy is from the elements' crystals and molecules, whose runs had their own cutoff and k-meshes, with no correction. The electrons' responses are plain r²SCAN's. The spectrum is of independent electrons on a finer mesh, with the empty bands raised by HSE06's shift. Tauc's line is fitted where α is 30,000 to 200,000 per cm, and no gap is given where it ends well below the cells' lowest transitions. The index is at 633 nm, from ε∞ in a finite field, with that spectrum's dispersion.", "check_against_measurements": {"summary": "Against measurements on dense films and bulk glasses of oxides and oxynitrides, this method's mean error, and its root-mean-square error in a change, were: density 1% low and 5% (45 cases); Young's modulus 18% low and 21% (29 cases); index 1% high and 3% (34 cases); dielectric constant κ 3% low and 37% (76 cases); Tauc gap 13% low and 23% (31 cases, and 1 with no value). Over amorphous materials of all sorts, they were 1% high and 2% for 50 bond lengths, and 1% high and 13% for 53 coordination numbers. No formation energy or thermal conductivity was compared.", "properties": {"density": {"bar": "met", "least_change_taken_as_resolved": "12%"}, "Young's modulus": {"bar": "missed, with an error in a change of 21% (23% among films), against a bar of 11% and 64% for predicting no change", "least_change_taken_as_resolved": "26%"}, "refractive index": {"bar": "missed, with an error in a change of 4.1% among films, against a bar of 3.5% and 19% for predicting no change", "least_change_taken_as_resolved": "7%"}, "dielectric constant κ": {"bar": "missed, with an error in a change of 37% (45% among films), against a bar of 15% and 90% for predicting no change", "least_change_taken_as_resolved": "45%"}, "Tauc gap": {"bar": "missed, with an error in a change of 23%, against a bar of 9% and 39% for predicting no change", "least_change_taken_as_resolved": "26%"}, "mean bond length": {"bar": "missed, with an error in a change of 2.7% among films, against a bar of 2% and 22% for predicting no change", "least_change_taken_as_resolved": "4%"}, "mean coordination number": {"bar": "missed, with an error in a change of 13% (15% among films), against a bar of 10% and 69% for predicting no change", "least_change_taken_as_resolved": "17%"}}}, "atoms_in_the_cell": {"B": 6, "O": 65, "Si": 23, "Zn": 10}, "density_g_per_cm3": 3.021, "youngs_modulus_gpa": 74.706, "mean_coordination": 3.974, "mean_bond_length_angstrom": 1.689, "formation_energy_ev_per_atom": -2.625, "bulk_modulus_gpa": 52.939, "shear_modulus_gpa": 29.533, "failures": [], "structure_from_the_learned_potential": {"cubic_cell_side_angstrom": 10.995, "positions_angstrom": {"B": [[6.883, 3.738, 9.058], [2.295, 10.828, 1.513], [1.384, 8.51, 1.699], [7.141, 10.901, 7.211], [6.964, 3.472, 1.907], [9.414, 9.882, 8.02]], "O": [[2.37, 5.732, 9.873], [1.781, 7.614, 0.76], [10.131, 3.241, 1.644], [4.767, 5.238, 5.855], [6.957, 4.94, 9.802], [9.223, 6.176, 6.587], [1.609, 3.52, 8.532], [0.749, 2.203, 6.333], [3.839, 7.734, 10.293], [7.354, 1.193, 3.889], [3.771, 5.845, 1.181], [6.105, 10.812, 1.924], [7.056, 7.351, 7.356], [0.926, 8.044, 2.907], [7.15, 2.17, 1.493], [1.366, 4.312, 0.877], [4.949, 8.639, 8.096], [8.471, 10.817, 7.842], [8.14, 2.934, 9.057], [10.178, 3.804, 7.697], [8.002, 10.552, 10.624], [4.579, 2.733, 6.135], [9.557, 8.664, 0.907], [1.308, 4.801, 6.322], [6.521, 4.058, 7.558], [10.463, 0.145, 0.333], [9.551, 0.751, 5.478], [0.46, 7.344, 5.357], [8.767, 6.769, 9.201], [10.659, 5.149, 4.254], [5.813, 4.184, 1.536], [5.967, 2.782, 9.601], [2.292, 6.296, 4.326], [8.557, 3.138, 5.206], [10.145, 4.299, 10.277], [5.287, 7.772, 5.509], [10.479, 10.148, 8.837], [1.007, 10.896, 5.237], [4.011, 4.479, 8.197], [1.32, 9.864, 1.567], [6.74, 9.784, 6.373], [3.339, 0.675, 4.166], [8.792, 7.238, 3.021], [4.682, 1.307, 0.286], [3.865, 1.56, 8.672], [2.655, 9.046, 4.703], [10.41, 1.783, 9.354], [3.319, 10.791, 6.628], [5.199, 6.021, 3.347], [3.567, 10.335, 1.503], [9.395, 8.654, 7.408], [3.659, 3.723, 2.899], [3.467, 3.383, 10.47], [6.196, 0.157, 8.25], [1.916, 1.145, 1.546], [6.394, 7.55, 10.021], [5.238, 9.856, 10.532], [7.124, 1.166, 6.411], [0.053, 1.998, 3.77], [7.853, 4.109, 2.686], [10.388, 6.008, 1.238], [8.731, 10.964, 2.12], [7.156, 5.904, 4.927], [7.928, 6.528, 0.741], [1.605, 0.273, 9.792]], "Si": [[4.965, 4.086, 6.96], [0.03, 0.346, 9.785], [9.114, 10.238, 0.696], [1.677, 7.847, 4.312], [0.923, 5.713, 5.063], [7.492, 6.398, 10.153], [5.583, 6.28, 4.961], [2.914, 6.689, 0.077], [4.553, 4.935, 2.255], [0.708, 3.569, 7.187], [2.808, 4.314, 9.266], [0.078, 1.223, 5.175], [5.982, 8.455, 6.838], [2.626, 10.644, 5.158], [9.734, 3.232, 9.162], [8.648, 7.253, 7.651], [5.128, 8.472, 9.708], [8.153, 1.567, 5.258], [7.333, 0.786, 2.343], [4.936, 10.791, 0.806], [4.52, 2.205, 9.962], [10.788, 4.463, 0.79], [9.279, 7.155, 1.46]], "Zn": [[8.028, 4.622, 6.28], [2.564, 0.168, 8.276], [2.552, 2.949, 1.351], [0.004, 1.496, 1.871], [9.479, 6.796, 4.753], [9.68, 3.574, 3.547], [7.351, 5.905, 2.933], [4.938, 1.028, 7.075], [7.448, 0.961, 9.477], [3.847, 2.451, 4.356]]}}, "structure_relaxed_by_dft": {"cubic_cell_side_angstrom": 10.974, "positions_angstrom": {"B": [[6.875, 3.728, 9.05], [2.28, 10.808, 1.509], [1.36, 8.495, 1.694], [7.127, 10.898, 7.206], [6.947, 3.465, 1.886], [9.404, 9.877, 8.006]], "O": [[2.335, 5.717, 9.85], [1.75, 7.602, 0.75], [10.092, 3.224, 1.622], [4.775, 5.237, 5.847], [6.952, 4.933, 9.79], [9.216, 6.16, 6.588], [1.61, 3.499, 8.511], [0.737, 2.159, 6.337], [3.808, 7.724, 10.258], [7.325, 1.207, 3.88], [3.763, 5.849, 1.167], [6.09, 10.78, 1.929], [7.046, 7.343, 7.342], [0.909, 8.029, 2.908], [7.138, 2.159, 1.472], [1.364, 4.308, 0.903], [4.935, 8.63, 8.074], [8.462, 10.82, 7.838], [8.134, 2.918, 9.055], [10.16, 3.796, 7.674], [7.981, 10.524, 10.615], [4.567, 2.731, 6.123], [9.561, 8.652, 0.9], [1.323, 4.751, 6.28], [6.514, 4.047, 7.55], [10.438, 0.16, 0.334], [9.523, 0.73, 5.451], [0.472, 7.313, 5.357], [8.753, 6.776, 9.196], [10.632, 5.133, 4.239], [5.789, 4.171, 1.516], [5.955, 2.777, 9.597], [2.299, 6.271, 4.294], [8.55, 3.135, 5.198], [10.139, 4.306, 10.249], [5.282, 7.77, 5.487], [10.473, 10.132, 8.825], [1.008, 10.853, 5.209], [4.007, 4.481, 8.187], [1.299, 9.85, 1.565], [6.73, 9.78, 6.363], [3.344, 0.674, 4.153], [8.786, 7.245, 3.021], [4.665, 1.305, 0.301], [3.849, 1.55, 8.663], [2.67, 9.017, 4.681], [10.426, 1.787, 9.337], [3.316, 10.762, 6.615], [5.192, 6.015, 3.333], [3.55, 10.303, 1.512], [9.374, 8.65, 7.392], [3.65, 3.722, 2.894], [3.458, 3.38, 10.455], [6.182, 0.165, 8.249], [1.909, 1.15, 1.545], [6.369, 7.539, 10.014], [5.214, 9.841, 10.511], [7.101, 1.182, 6.403], [0.057, 1.995, 3.763], [7.83, 4.108, 2.67], [10.367, 5.994, 1.244], [8.72, 10.945, 2.128], [7.158, 5.901, 4.908], [7.912, 6.522, 0.751], [1.628, 0.245, 9.806]], "Si": [[4.96, 4.08, 6.95], [0.051, 0.347, 9.774], [9.103, 10.219, 0.702], [1.679, 7.824, 4.303], [0.931, 5.684, 5.037], [7.476, 6.394, 10.141], [5.583, 6.278, 4.943], [2.884, 6.681, 0.068], [4.538, 4.934, 2.241], [0.709, 3.541, 7.166], [2.798, 4.305, 9.249], [0.077, 1.199, 5.161], [5.97, 8.448, 6.82], [2.631, 10.613, 5.139], [9.728, 3.226, 9.145], [8.64, 7.245, 7.641], [5.103, 8.459, 9.686], [8.133, 1.568, 5.247], [7.315, 0.783, 2.339], [4.916, 10.765, 0.814], [4.509, 2.199, 9.95], [10.766, 4.455, 0.79], [9.271, 7.15, 1.465]], "Zn": [[8.017, 4.613, 6.277], [2.578, 0.134, 8.277], [2.557, 2.942, 1.351], [10.969, 1.489, 1.87], [9.456, 6.788, 4.75], [9.653, 3.567, 3.531], [7.336, 5.914, 2.897], [4.922, 1.021, 7.055], [7.444, 0.963, 9.471], [3.839, 2.454, 4.344]]}}, "run_times": ["melt and quench on the learned potential PET-MAD-S 1.6 (with VASP's single points, to correct its pressure), 6 runs (96 to 104 atoms): 7,016 to 9,313 s each on 4 vCPUs (AMD EPYC).", "r²SCAN+rVV10 relaxation in VASP, 6 runs (96 to 104 atoms): 486 to 4,423 s each on 16 vCPUs (AMD EPYC, Intel Xeon).", "r²SCAN response to a field in VASP, 4 runs (101 to 104 atoms): 1,166 to 2,249 s each on 16 vCPUs (AMD EPYC, Intel Xeon).", "r²SCAN+rVV10 force constants in VASP, 4 runs (101 to 104 atoms): 1,259 to 1,963 s each on 16 vCPUs (AMD EPYC).", "r²SCAN+rVV10 elastic constants in VASP, 6 runs (96 to 104 atoms): 2,059 to 3,776 s each on 16 vCPUs (AMD EPYC).", "HSE06 levels in VASP, 4 runs (101 to 104 atoms): 209 to 263 s each on 16 vCPUs (AMD EPYC).", "r²SCAN optical spectrum in VASP, 4 runs (101 to 104 atoms): 690 to 1,043 s each on 16 vCPUs (AMD EPYC, Intel Xeon).", "r²SCAN response to a field in VASP (again, by damped steps, as the Born charges had missed their sum rule), 2 runs (104 atoms): 3,146 to 3,441 s each on 16 vCPUs (AMD EPYC)."]}